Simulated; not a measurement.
{"formula": "WNi", "space_group": "P2_1/m", "property": "Bader charges", "method": {"name": "r²SCAN, with Bader's analysis of the density", "program": "our DFT code", "known_error": "In our tests on over 100 crystals, our DFT code's and VASP's mean charges of an element differed by 0.01 e in the median, and by about 0.3 e at most, in perchlorates, where our DFT code's match a calculation with all the electrons."}, "notes": ["A Bader charge is not an oxidation state: in a salt it's usually smaller, and in an alloy it also counts how the atoms share the space.", "Our own script averages the atoms' charges, and gives any maximum of the density on a bond between two like atoms of a non-metal or metalloid to those atoms.", "Electrons between the atoms, as in an electride, count as an atom's unless the density has a maximum there.", "The values leave out spin–orbit coupling."], "structure": {"cell": {"a": 2.603, "b": 4.189, "c": 4.824, "beta": 96.98}, "sites": [["W", "2e", 0.1054, 0.25, 0.3356], ["Ni", "2e", 0.4908, 0.25, 0.863]], "relaxed_in": "r²SCAN", "starting_structure": "a calculated one from the Alexandria database"}, "values": {"mean_charges_e": {"W": 0.4, "Ni": -0.4}, "mean_basin_volumes_Å3": {"W": 14.7, "Ni": 11.4}}, "ground_state": {"method": "r²SCAN", "program": "our DFT code", "energy_above_hull_meV_per_atom": 107, "magnetic_order": "none"}, "run_times": {"this_property": ["Our DFT code, r²SCAN single point with Bader charges (4 atoms, 4,180 k-points): 27 s on 16 vCPUs (Intel Xeon)."]}}